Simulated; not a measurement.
{"fragment": "cyclo[CH(SiI2)CHCHCHCH]", "formula": "SiC5H5I2", "face": "tetragonal MoSi₂(110)", "about": "Part of a network of reactions for the thermal atomic layer deposition of MoSi2 on itself. The slab was cut from the crystal at rev-vdW-DF2's lattice (a = 3.215, c = 7.867 Å), and is 6.8 Å thick, with its lowest 50% of atoms held and Mo and Si outermost. In rev-vdW-DF2 its surface energy is 8% above that of the lowest face that was tried, (112), at chemical potentials midway between those of the film's equilibria with its two neighbouring solids. In rev-vdW-DF2's tests of this slab with Cl, CO and an adatom, a finer k-mesh than the energies' moved an energy of adsorption by up to 0.005 eV (0.2%), a wider cell (where the site was the same) by 0.007 eV (0.3%), and more held layers by 0.04 eV (2.1%), where the percentages are of those energies' mean size. The film is taken to be this form of the crystal, though it may grow in another, or be amorphous.", "method": "Plane-wave PAW DFT. rev-vdW-DF2 made the structures and vibrations, from starts that learned potentials proposed, and r²SCAN+rVV10, optB88-vdW and RPBE are single points on those structures. optB88-vdW is close kin to rev-vdW-DF2, so their agreement shows little, and RPBE has no dispersion, so it binds large fragments too weakly. A star marks what is adsorbed. Each fragment is alone in its cell on a clean face, where a film that grows is crowded and rough. Energies are electronic, with no zero-point energy unless they say so. The slab is Mo28Si56, with its lowest 42 atoms held, in a cell of 1.25 nm² by 25 Å, with a dipole correction. Its k-mesh is 2×2 shifted for structures and 3×3 for energies, which are extrapolated from a Gaussian smearing of 0.2 eV. Each energy had a search for lower electronic states. rev-vdW-DF2's also tested for a magnet, and the other methods have spin only where it found one. Free molecules and solids were relaxed in rev-vdW-DF2 too, in cells and meshes of their own, and each method has one cutoff for them and the slab. Atoms count as bonded within 1.22 times the sum of their covalent radii plus 0.1 Å, and hollows of different stacking aren't told apart. Wavenumbers are with the slab held still, so by the reduced mass the stretch of a bond to one of its atoms is too low, by up to about half where that atom is much the lighter.", "search": "The learned potential PET-MAD relaxed 112 starts, which were made by docking it at random sites. It then tried 96 changes to the lowest. Another learned potential relaxed 144 more starts. DFT relaxed 5 of the proposed structures.", "known_errors": ["Against 9 binding energies of H, O and small molecules on Ru, Rh and Ir, derived from measurements, the mean absolute error was 0.33 eV (29% of the mean size) in rev-vdW-DF2, 0.49 (43%) in r²SCAN+rVV10, 0.33 (29%) in optB88-vdW and 0.29 (25%) in RPBE. In rev-vdW-DF2, all of them were too strong. RPBE's error is mostly that of NH₃ and two alkanes, which it binds too weakly or not at all. In rev-vdW-DF2, 7 differences between them of over 0.2 eV (0.61 on average) were 25% off, and 100% had the right sign. So rev-vdW-DF2 missed our pass mark (0.2 eV and 25%, with differences under 50% off and 85% right in sign). Trends between faces are barely tested. No measured case had a halogen, a precursor or a large ligand, or was on Mo or a compound.", "A random 75 early fragments were searched again, about three times as hard and from another seed. In rev-vdW-DF2 that found a state over 0.1 eV lower (3% of a mean formation energy) in 6 of them, by at most 0.8 eV. The larger ones among them had had about 50 to 65 starts on PET-MAD, where later ones have 112."], "first_starts_that_became_something_else_on_PET-MAD": {"cyclo[CH(SiI)CHCHCHCH]* + I*": 21, "[I][Si]1([I])[CH]2[CH][CH][CH][CH]21*": 8, "cyclo[CH(Si)CHCHCHCH]* + 2 I*": 3, "(Cp)* + SiI* + I*": 2, "others": 3}, "formation_energy_eV": {"reaction": "2 HI(g) + SiH4(g) + 5 CH4(g) → cyclo[CH(SiI2)CHCHCHCH]* + 10.5 H2(g)", "rev-vdW-DF2": 1.06, "r²SCAN+rVV10": 1.76, "optB88-vdW": 1.16, "RPBE": 4.07, "range": "3.01 eV, 150% of their mean size (0.70 eV without RPBE)", "signs": "agree"}, "in_rev-vdW-DF2": {"bonded": "I to 1 Mo; Si to 1 Mo and 1 Si; C to 1 Mo (×2); C to 1 Si (×2)", "bonds_to_the_slab_Å": {"I1–Mo(s)": [2.9], "Si2–Mo(s)": [2.48], "Si2–Si(s)": [2.85], "C6–Mo(s)": [2.42], "C8–Mo(s)": [2.34], "C10–Si(s)": [1.95], "C12–Si(s)": [1.97]}, "own_bonds_Å": {"I1–Si2": 2.88, "Si2–I3": 2.52, "Si2–C4": 1.94, "C4–C6": 1.52, "C6–C8": 1.42, "C8–C10": 1.51, "C4–C12": 1.55, "C10–C12": 1.54}, "bader_charge_e": -1.73, "bader_charges_e": {"I1": -0.38, "Si2": 1.09, "I3": -0.49, "C4": -0.59, "C6": -0.16, "C8": -0.19, "C10": -0.56, "C12": -0.57}, "work_function_eV": {"clean": 4.45, "with_it": 4.69}, "d_band_centre_of_the_bonded_atoms_when_clean_eV": -0.11, "largest_move_of_a_slab_atom_Å": 0.23, "poses_and_their_eV_above_it_on_the_structures_mesh": [["I to 1 Mo; Si to 1 Mo and 1 Si; C to 1 Mo (×2); C to 1 Si (×2)", 0.0], ["Si to 1 Mo and 1 Si; I to 1 Mo; C to 1 Mo (×2); C to 1 Si (×2)", 0.0], ["I to 1 Mo; Si to 1 Mo and 1 Si; C to 1 Mo (×2)", 0.53]], "structure_Å": "I1 0.00 0.00 2.70; Si2 0.03 -2.83 2.20; I3 -1.27 -3.56 4.24; C4 1.89 -3.11 2.69; H5 1.91 -3.25 3.79; C6 2.96 -2.10 2.32; H7 2.92 -1.09 2.73; C8 4.19 -2.77 2.10; H9 5.15 -2.37 2.46; C10 3.96 -4.25 1.95; H11 4.46 -4.87 2.71; C12 2.42 -4.36 1.95; H13 2.05 -5.31 2.39; Mo(s) 0.16 0.86 -0.06; Si(s) 1.09 -1.55 -0.12; Mo(s) -0.65 -3.49 -0.10; Mo(s) 3.62 -1.91 0.00; Si(s) 4.57 -4.67 0.14; Si(s) 1.83 -4.14 0.09"}, "doubts": ["Some of these results are doubtful; see the notes after them."], "notes_on_the_results": {"doubts": ["In DFT 1 of its 5 starts didn't stay whole, and the lowest of those became cyclo[CH(SiI)CHCHCHCH]* + I*, so this minimum may be a high and short-lived one, whose energy is no guide to how strongly the face binds it."]}, "run_times": ["a search for a fragment's poses with the learned potential PET-MAD (97 atoms): 845 s on 16 vCPUs (AMD EPYC).", "relaxations with a learned potential, and not DFT (97 atoms): 20 s on one shared H100.", "rev-vdW-DF2 relaxation of a slab, 6 runs (84 to 97 atoms): 23 to 401 s each on 16 vCPUs (AMD EPYC, Intel Xeon).", "rev-vdW-DF2 single point on a slab, with a search for lower electronic states, 3 runs (84 to 97 atoms): 23 to 313 s each on 16 vCPUs (AMD EPYC).", "r²SCAN+rVV10 single point on a slab, with a search for lower electronic states, 2 runs (84 to 97 atoms): 89 to 155 s each on 16 vCPUs (AMD EPYC).", "optB88-vdW single point on a slab, with a search for lower electronic states, 2 runs (84 to 97 atoms): 34 to 64 s each on 16 vCPUs (AMD EPYC, Intel Xeon).", "RPBE single point on a slab, with a search for lower electronic states, 2 runs (84 to 97 atoms): 37 s each on 16 vCPUs (AMD EPYC).", "rev-vdW-DF2 force constants of an adsorbate by finite differences in the DFT code, 3 runs (97 atoms): 357 to 797 s each on 16 vCPUs (AMD EPYC, Intel Xeon)."]}